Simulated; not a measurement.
{"formula": "Na3WO4Cl", "space_group": "P4/nmm", "property": "dielectric response", "method": {"name": "r²SCAN perturbation theory, at 0 K", "program": "dft", "known_error": "In our tests against measurements, in r²SCAN, electronic permittivities under 5, in transition metals' compounds, were typically 10% off (4 crystals), and static ones under 20 were 4% off (85, mostly measured at room temperature)."}, "notes": ["The indices and the reflectance, at normal incidence, hold well below the gap and above the vibrations, and the polarisability is by Clausius and Mossotti's relation. A single permittivity is a mean over directions, and the single index and the reflectance follow from the mean electronic permittivity. The principal indices are listed lowest first, and the birefringence is their spread.", "Tensors have x along a and y in the plane of a and b, and a Born tensor is that of the atom at its site's listed position, with a row for each direction of the field. An element's sites are numbered in the structure's order.", "The listed frequencies are harmonic, at Γ and transverse, with each degenerate set given once. Stability away from Γ wasn't calculated.", "The values leave out spin–orbit coupling.", "The remaining notes are on the crystal's structure and ground state.", "In a wide-gap oxide of Ti, V, Nb, Ta, Mo or W, the gap in r²SCAN is typically 0 to 15% below the measured edge of absorption, by our tests."], "structure": {"origin_choice": 2, "cell": {"a": 7.466, "c": 5.31}, "sites": [["Na", "2c", 0.25, 0.25, 0.3536], ["Na", "4d", 0, 0, 0], ["W", "2b", 0.75, 0.25, 0.5], ["O", "8i", 0.25, 0.5593, 0.298], ["Cl", "2c", 0.25, 0.25, 0.8386]], "relaxed_in": "r²SCAN", "starting_structure": "a measured one from the Crystallography Open Database"}, "values": {"static_permittivity": 5.68, "electronic_permittivity": 2.54, "ionic_permittivity": 3.15, "refractive_index": 1.59, "principal_refractive_indices": [1.592, 1.592, 1.593], "birefringence": 0.001, "reflectance_below_the_gap": 0.052, "electronic_polarisability_Å3_per_formula_unit": 12.0, "static_permittivity_tensor": [[5.57, 0, 0], [0, 5.57, 0], [0, 0, 5.9]], "electronic_permittivity_tensor": [[2.53, 0, 0], [0, 2.53, 0], [0, 0, 2.54]], "born_charges_e": [{"site": "Na1", "mean": 1.14, "tensor": [[1.2, 0, 0], [0, 1.2, 0], [0, 0, 1.03]]}, {"site": "Na2", "mean": 1.16, "tensor": [[1.11, -0.09, -0.11], [-0.09, 1.11, -0.11], [0.12, 0.12, 1.25]]}, {"site": "W", "mean": 3.27, "tensor": [[3.26, 0, 0], [0, 3.26, 0], [0, 0, 3.27]]}, {"site": "O", "mean": -1.42, "tensor": [[-0.82, 0, 0], [0, -1.97, -0.92], [0, -0.79, -1.46]]}, {"site": "Cl", "mean": -1.05, "tensor": [[-1.09, 0, 0], [0, -1.09, 0], [0, 0, -0.97]]}], "infrared_active_frequencies_cm-1": [102, 130, 133, 144, 165, 168, 202, 215, 243, 289, 308, 356, 841, 864], "permittivity_that_each_adds": [0.0, 0.04, 0.16, 0.84, 0.7, 0.24, 0.43, 0.0, 0.08, 0.08, 0.2, 0.09, 0.2, 0.09], "other_optical_frequencies_cm-1": [70, 78, 89, 116, 121, 128, 141, 145, 152, 184, 195, 244, 284, 312, 314, 333, 349, 358, 368, 816, 848, 943, 945], "highest_polar_longitudinal_frequency_cm-1": 911}, "ground_state": {"method": "r²SCAN", "program": "dft", "energy_above_hull_meV_per_atom": 3, "magnetic_order": "none"}, "notes_on_the_results": {"notes": ["Of the 3.15 that the ions add to the mean permittivity, 0.84 comes from the vibration at 144 cm⁻¹ (kinetic energy 93% Na), 0.70 from that at 165 cm⁻¹ (85% Na and 11% Cl) and 0.43 from that at 202 cm⁻¹ (69% Na and 23% Cl). The lowest vibration that adds 0.1 or more is at 133 cm⁻¹ (38% Cl, 37% Na and 21% W), and adds 0.16. The polar vibrations' mean frequency, weighted by what each adds and taken over inverse squares, is 177 cm⁻¹.", "The lowest optical vibration's kinetic energy is 75% W and 25% O, and the highest one's 100% O.", "The structure's symmetry forbids piezoelectricity."]}, "run_times": {"this_property": ["r²SCAN DFPT Γ-point phonons, permittivity and Born charges with their ground state (18 atoms, 45 k-points, further k-points of its own for the field's response): 42 s on 16 vCPUs (AMD EPYC)."]}}